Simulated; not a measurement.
{"formula": "Zr6MnBi2", "space_group": "P-62m", "property": "altermagnetism and spin splitting", "method": {"name": "r²SCAN", "program": "dft", "known_error": "Its classing of a given order agreed with a second analysis for all 137 antiferromagnets in our tests, so it is as sure as the calculated order and structure."}, "notes": ["The values leave out spin–orbit coupling.", "The remaining notes are on the crystal's structure and ground state.", "r²SCAN can give a metal moments that are too large, or that the real one lacks, and can choose the wrong order."], "structure": {"cell": {"a": 7.86, "c": 3.814}, "sites": [["Zr", "3f", 0.3935, 0, 0], ["Zr", "3g", 0.7616, 0, 0.5], ["Mn", "1a", 0, 0, 0], ["Bi", "2d", "1/3", "2/3", 0.5]], "relaxed_in": "r²SCAN", "starting_structure": "a calculated one from the Materials Project"}, "values": {"is_altermagnet": false, "largest_spin_moment_within_a_sphere_μB": 3.02}, "ground_state": {"method": "r²SCAN", "program": "dft", "energy_above_hull_meV_per_atom": 0, "magnetic_order": "antiferromagnetic"}, "notes_on_the_results": {"notes": ["In the calculated order, spins are parallel out to 7.63 Å, and opposed in 2/3 of the Mn–Mn pairs at 7.86 Å and in 2/3 at 8.74 Å. The real crystal's pattern can be another.", "It isn't an altermagnet, since a translation takes one spin's atoms to the other's, which makes the two spins' bands the same at every k-point. None of the orders that were searched is one."]}}